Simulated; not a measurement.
{"material": "amorphous SiO₂/largely crystalline HfO₂ with an oxide layer of 50% V and 50% Y, at 3.6×10¹⁴ cations/cm²", "family": "thinner and thicker dipole layers between amorphous silica and largely crystalline hafnia", "design": {"dopant": "V", "codopant": "Y", "share": 50, "cations": 4}, "added_cations_1e14_per_cm2": {"V": 1.81, "Y": 1.81}, "method": "Learned potentials made this structure. NEP89 quenched the two films, and PET-MAD relaxed them, and then, with every mass set to 25 u, melted the middle of the stack at 5000 K, held it at 3200 K for 4.5 ps, cooled it to 1400 K in 9 ps and then to 100 K, and relaxed it. r²SCAN at 500 eV (PAW, Γ point, dipole correction) then relaxed it for up to 12 steps, towards 0.12 eV/Å. Atoms tagged 0 stayed where the potentials put them, and those tagged 2 moved as one body. The undoped stacks' and crystalline oxides' values were calculated beforehand in the DFT code, with the same PAW files. A threshold shift is the vacuum step of a blank, which is the same stack with a layer of HfO₂, less this stack's. The blank's layer has as many cations as this one. What HSE06 adds to the blank is taken from a blank with eight. No cell was tested for whether bonds still join the silica to the hafnia.", "check_against_measurements": "At this dose the method failed its check. With La, Al and Y, mean shifts from the blank were 0.165 V off, where predicting no shift gives 0.166, though the three came out in the measured order. From the stack with no layer, which wasn't the check's zero, they were 0.05 V off. The measured values were interpolated or scaled from other doses, and the other elements and quantities are unchecked at this one. No measured shift was compared for V. Measured with Y alone, in other stacks: −0.14 V for 0.1 nm of its oxide, and −0.22 V for 0.7 nm (Zheng et al., IEEE Transactions on Electron Devices, 2022).", "limits": "There is no silicon channel, gate metal or fixed charge, and the layer was put at the interface by hand. The potentials have no explicit long-range electrostatics. PET-MAD's energies favour large dipoles more than r²SCAN's do, so it probably exaggerates differences between layers. The slab's free faces can set its gap. The melt's height is fixed by an assumed volume for each oxide, which the added thickness mostly repeats.", "note": "This is one small glass. Its step scatters from glass to glass by 0.6 to 1.2 V, depending on the layer, so only the mean of many is a prediction. A state's shares are as the DFT code divides it among the atoms, and another division would give other shares.", "zero_of_the_shifts": "The blank only adds HfO₂ to HfO₂, which should shift nothing, yet its vacuum step lies 0.21 ± 0.05 V from that of the stack with no layer, for an unknown cause. So the zero of these shifts is unsure by about that much, and those from the blank were mostly more negative than the measured ones. This layer's mean shift is negative from the blank and positive from the stack with no layer, so the calculation doesn't show which way it moves a threshold.", "threshold_shift_of_all_cells_V": {"mean": -0.202, "standard_error": 0.075, "cells": 128, "mean_from_the_stack_with_no_layer": 0.011}, "r2SCAN": {"vacuum_step_hafnia_less_silica_eV": -1.109, "slab_gap_eV": 2.543, "highest_filled_state_shares": {"O": 0.95, "Si": 0.01, "Hf": 0.01, "Y": 0.02, "V": 0.0}, "lowest_empty_state_shares": {"O": 0.28, "Si": 0.01, "Hf": 0.03, "Y": 0.0, "V": 0.68}, "threshold_shift_V": -0.971, "largest_force_left_eV_per_angstrom": 0.113, "dopants": {"V": {"effective_coordination_number": 3.54, "oxygen_bond_angstrom": 1.71, "share_of_its_oxygens_on_Si": 0.12, "share_of_its_oxygens_on_Hf": 0.62}, "Y": {"effective_coordination_number": 4.24, "oxygen_bond_angstrom": 2.201, "share_of_its_oxygens_on_Si": 0.6, "share_of_its_oxygens_on_Hf": 0.3}}, "Si_O_Si_bridges": 43, "oxygens_on_one_Si": 9, "O_O_bonds": 0}, "structure_from_the_learned_potentials": {"cell_angstrom": [10.5, 10.5, 28.0], "elements": "O O O O O Si O Si O O O O Si O Si O Si O Si O O O O Si O Si Si Si O Si O O O Si O Si Si O Si Si O O Si O O Si O Si O O O O O O O Si Si O O O O Si O O O O O O Si O O Si O Hf O O O O Hf Hf O O Hf O O Hf O O Hf O Hf O O O O O Hf O Hf O O O O O O O Hf O O O Hf Hf Hf O O Hf O Hf Hf O O O Hf Hf Hf O O O O O O Hf Hf Hf O O Hf O O O O O O Hf O O O O O Y O Y V O O V", "tags": "000101110101011001100000000101101110000000101101110011000101111110111101122221211211221121212222121122221221211221121212221111222112111211111212111111111111", "positions_angstrom": [[1.98, 3.914, 7.874], [7.871, 2.614, 7.991], [5.545, 5.747, 6.495], [5.232, 8.092, 10.391], [4.013, 0.08, 5.915], [0.91, 1.913, 11.743], [5.477, 5.581, 10.17], [0.797, 5.156, 11.452], [9.98, 6.447, 5.114], [7.647, 2.656, 13.33], [4.756, 4.007, 8.263], [4.504, 0.805, 12.6], [0.583, 4.335, 8.603], [7.114, 9.69, 9.6], [3.183, 10.462, 12.245], [0.914, 9.46, 8.853], [7.845, 2.907, 6.376], [0.917, 3.544, 11.783], [1.963, 0.129, 9.486], [8.814, 4.104, 5.855], [8.344, 1.584, 5.541], [6.611, 7.559, 8.173], [1.002, 4.284, 5.46], [5.262, 9.753, 6.531], [1.362, 9.98, 6.339], [8.335, 0.04, 6.063], [10.143, 5.045, 5.954], [8.374, 1.909, 12.096], [5.351, 8.254, 5.908], [8.375, 7.545, 14.613], [9.942, 1.583, 12.351], [2.798, 0.661, 8.167], [9.822, 5.931, 11.322], [8.337, 10.073, 10.556], [1.968, 1.066, 12.625], [9.176, 7.733, 5.752], [5.084, 4.227, 6.694], [10.095, 8.07, 7.049], [2.203, 3.553, 6.285], [0.196, 9.522, 7.404], [6.27, 3.27, 6.126], [4.989, 9.603, 8.118], [5.8, 6.404, 14.076], [9.394, 0.018, 7.318], [9.135, 0.691, 9.674], [4.867, 4.17, 9.84], [2.123, 1.965, 5.98], [5.784, 6.812, 11.19], [7.765, 0.405, 11.834], [6.422, 4.919, 14.093], [6.756, 10.362, 6.403], [8.835, 9.25, 5.134], [5.003, 6.597, 12.616], [3.118, 9.076, 13.024], [10.26, 2.956, 8.776], [2.582, 0.539, 6.568], [6.294, 7.138, 6.625], [2.964, 10.092, 10.625], [7.734, 7.048, 5.944], [9.14, 8.693, 10.95], [8.238, 2.808, 10.676], [8.934, 7.23, 11.688], [7.37, 6.833, 11.429], [9.228, 7.421, 13.261], [1.168, 1.354, 10.22], [10.331, 5.324, 7.556], [4.512, 3.235, 11.003], [1.149, 5.149, 9.859], [8.871, 2.249, 9.258], [8.913, 8.9, 15.347], [3.7, 4.014, 5.877], [5.949, 8.743, 9.09], [3.793, 5.432, 17.778], [1.811, 7.361, 21.359], [5.309, 0.678, 22.886], [0.061, 0.991, 21.06], [5.308, 3.485, 22.824], [1.744, 4.911, 19.036], [8.812, 2.11, 21.354], [1.891, 1.305, 17.422], [8.95, 7.615, 19.204], [1.809, 0.678, 22.881], [3.434, 3.764, 18.784], [1.046, 8.504, 14.578], [5.312, 8.738, 22.832], [5.312, 7.362, 21.363], [1.905, 5.91, 15.634], [1.684, 10.255, 18.748], [3.562, 10.026, 22.458], [1.777, 7.705, 19.278], [0.062, 10.028, 22.456], [8.716, 4.884, 19.087], [3.56, 0.992, 21.066], [8.811, 5.925, 22.884], [5.306, 5.924, 22.886], [7.065, 8.77, 20.881], [1.31, 4.069, 15.219], [0.06, 6.244, 21.064], [6.956, 9.409, 18.772], [0.63, 0.241, 16.16], [1.809, 5.924, 22.879], [3.56, 6.245, 21.064], [1.807, 3.485, 22.819], [7.06, 6.246, 21.071], [3.361, 2.679, 17.141], [3.554, 3.514, 20.869], [0.058, 4.774, 22.448], [5.379, 2.705, 18.731], [0.06, 8.765, 20.878], [10.052, 4.11, 14.346], [0.0, 3.854, 18.71], [3.557, 4.775, 22.45], [5.309, 2.11, 21.357], [6.494, 0.566, 17.362], [10.426, 5.566, 17.467], [7.062, 10.028, 22.462], [6.996, 7.966, 17.326], [1.809, 2.11, 21.35], [8.485, 6.351, 17.705], [1.814, 8.736, 22.828], [8.809, 3.486, 22.823], [0.056, 3.516, 20.865], [1.861, 6.454, 17.64], [5.208, 6.817, 17.324], [10.447, 9.147, 18.916], [0.345, 8.152, 17.131], [7.059, 3.519, 20.871], [7.061, 0.995, 21.072], [8.812, 8.737, 22.836], [1.752, 5.952, 12.437], [2.822, 3.395, 14.245], [7.059, 4.775, 22.455], [7.347, 3.478, 18.541], [3.553, 9.192, 18.815], [8.929, 2.41, 19.186], [8.815, 0.679, 22.883], [8.166, 4.031, 14.803], [1.786, 2.372, 19.204], [7.986, 3.387, 16.629], [3.417, 7.941, 17.23], [3.72, 0.241, 17.173], [3.569, 8.768, 20.876], [6.83, 7.65, 14.174], [8.812, 7.364, 21.364], [6.625, 5.384, 17.783], [5.318, 2.029, 15.562], [8.82, 10.174, 18.74], [8.488, 6.204, 15.55], [5.201, 10.208, 19.296], [4.669, 2.698, 13.387], [0.723, 2.979, 16.89], [2.763, 7.194, 13.851], [0.126, 9.171, 15.714], [5.175, 7.65, 19.194], [4.696, 6.646, 15.213], [5.083, 1.442, 17.087]]}, "structure_after_r2SCAN": {"cell_angstrom": [10.5, 10.5, 28.0], "elements": "O O O O O Si O Si O O O O Si O Si O Si O Si O O O O Si O Si Si Si O Si O O O Si O Si Si O Si Si O O Si O O Si O Si O O O O O O O Si Si O O O O Si O O O O O O Si O O Si O Hf O O O O Hf Hf O O Hf O O Hf O O Hf O Hf O O O O O Hf O Hf O O O O O O O Hf O O O Hf Hf Hf O O Hf O Hf Hf O O O Hf Hf Hf O O O O O O Hf Hf Hf O O Hf O O O O O O Hf O O O O O Y O Y V O O V", "tags": "000101110101011001100000000101101110000000101101110011000101111110111101122221211211221121212222121122221221211221121212221111222112111211111212111111111111", "positions_angstrom": [[1.98, 3.914, 7.874], [7.871, 2.614, 7.991], [5.545, 5.747, 6.495], [5.17, 8.132, 10.343], [4.013, 0.08, 5.915], [0.916, 1.93, 11.721], [5.407, 5.6, 10.103], [0.714, 5.166, 11.418], [9.98, 6.447, 5.114], [7.65, 2.642, 13.298], [4.756, 4.007, 8.263], [4.581, 0.856, 12.509], [0.583, 4.335, 8.603], [7.098, 9.712, 9.584], [3.247, 10.527, 12.194], [0.914, 9.46, 8.853], [7.845, 2.907, 6.376], [0.841, 3.556, 11.722], [1.957, 0.13, 9.477], [8.814, 4.104, 5.855], [8.344, 1.584, 5.541], [6.611, 7.559, 8.173], [1.002, 4.284, 5.46], [5.262, 9.753, 6.531], [1.362, 9.98, 6.339], [8.335, 0.04, 6.063], [10.143, 5.045, 5.954], [8.401, 1.883, 12.095], [5.351, 8.254, 5.908], [8.2, 7.646, 14.445], [9.973, 1.554, 12.365], [2.798, 0.661, 8.167], [9.729, 5.897, 11.229], [8.338, 10.07, 10.522], [2.06, 1.168, 12.576], [9.176, 7.733, 5.752], [5.084, 4.227, 6.694], [10.095, 8.07, 7.049], [2.203, 3.553, 6.285], [0.196, 9.522, 7.404], [6.27, 3.27, 6.126], [4.989, 9.603, 8.118], [5.658, 6.45, 13.926], [9.394, 0.018, 7.318], [9.137, 0.688, 9.647], [4.751, 4.206, 9.826], [2.123, 1.965, 5.98], [5.705, 6.834, 11.109], [7.802, 0.377, 11.826], [6.287, 4.966, 13.91], [6.756, 10.362, 6.403], [8.835, 9.25, 5.134], [4.853, 6.619, 12.484], [3.152, 9.174, 13.017], [10.26, 2.956, 8.776], [2.582, 0.539, 6.568], [6.294, 7.138, 6.625], [2.983, 10.116, 10.601], [7.734, 7.048, 5.944], [9.124, 8.667, 10.851], [8.267, 2.79, 10.684], [8.863, 7.214, 11.577], [7.291, 6.844, 11.327], [9.112, 7.422, 13.149], [1.152, 1.346, 10.207], [10.331, 5.324, 7.556], [4.308, 3.332, 10.999], [1.146, 5.173, 9.845], [8.871, 2.248, 9.253], [8.723, 9.036, 15.117], [3.7, 4.014, 5.877], [5.951, 8.754, 9.075], [3.598, 5.614, 17.644], [1.601, 7.558, 21.139], [5.098, 0.874, 22.667], [-0.15, 1.188, 20.84], [5.097, 3.682, 22.605], [1.532, 5.068, 18.832], [8.602, 2.307, 21.134], [1.678, 1.477, 17.19], [8.745, 7.799, 18.988], [1.598, 0.875, 22.662], [3.216, 3.92, 18.573], [0.88, 8.669, 14.349], [5.102, 8.935, 22.613], [5.102, 7.559, 21.143], [1.739, 6.068, 15.489], [1.47, 10.438, 18.519], [3.352, 10.223, 22.238], [1.577, 7.902, 19.064], [-0.148, 10.225, 22.236], [8.512, 5.053, 18.916], [3.35, 1.189, 20.847], [8.601, 6.122, 22.664], [5.096, 6.121, 22.666], [6.855, 8.967, 20.662], [1.149, 4.243, 15.024], [-0.15, 6.441, 20.845], [6.743, 9.566, 18.55], [0.422, 0.416, 15.913], [1.599, 6.121, 22.66], [3.35, 6.442, 20.844], [1.597, 3.682, 22.599], [6.85, 6.442, 20.851], [3.147, 2.846, 16.939], [3.344, 3.711, 20.649], [-0.152, 4.971, 22.229], [5.172, 2.833, 18.554], [-0.15, 8.962, 20.658], [9.904, 4.302, 14.135], [-0.216, 4.02, 18.492], [3.346, 4.972, 22.231], [5.099, 2.307, 21.138], [6.328, 0.695, 17.134], [10.222, 5.758, 17.292], [6.852, 10.225, 22.243], [6.795, 8.111, 17.112], [1.599, 2.306, 21.131], [8.281, 6.497, 17.533], [1.604, 8.933, 22.608], [8.599, 3.683, 22.603], [-0.155, 3.713, 20.646], [1.664, 6.619, 17.474], [5.016, 6.965, 17.151], [10.232, 9.332, 18.694], [0.166, 8.349, 16.901], [6.848, 3.716, 20.652], [6.851, 1.192, 20.853], [8.602, 8.934, 22.616], [1.619, 5.981, 12.436], [2.652, 3.511, 14.102], [6.849, 4.972, 22.236], [7.137, 3.65, 18.367], [3.335, 9.378, 18.585], [8.723, 2.581, 18.988], [8.605, 0.876, 22.664], [8.046, 4.137, 14.643], [1.562, 2.543, 18.982], [7.882, 3.59, 16.493], [3.231, 8.104, 17.01], [3.507, 0.403, 16.944], [3.359, 8.965, 20.657], [6.663, 7.721, 13.969], [8.602, 7.561, 21.144], [6.405, 5.527, 17.628], [5.144, 2.235, 15.461], [8.606, 10.345, 18.516], [8.285, 6.326, 15.404], [4.984, 10.404, 19.044], [4.483, 2.778, 13.284], [0.519, 3.156, 16.668], [2.634, 7.313, 13.78], [-0.064, 9.338, 15.471], [4.988, 7.854, 18.99], [4.564, 6.68, 15.07], [4.899, 1.568, 16.948]]}, "run_times": ["melt and quench of 2 cells with the learned potential PET-MAD, 64 runs (156 atoms): 1,928 to 7,287 s each on 4 vCPUs (AMD EPYC, Intel Xeon).", "r²SCAN relaxation, 128 runs (156 atoms): 80 to 894 s each on 16 vCPUs (AMD EPYC, Intel Xeon).", "HSE06 single point, 4 runs (156 atoms): 507 to 569 s each on 16 vCPUs (AMD EPYC)."]}